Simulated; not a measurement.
{"series": "Core levels of the products of the adsorption of Hhfac on amorphous SiO₂", "what_changes": "how the surface is ended", "about": "These values are gathered from the members' own records, and the series may have further members that aren't given here. A pair of members is compared in the methods that have both. The methods disagree on it if two put it in opposite orders, each by more than any stated margin, and it's otherwise too close to tell if one is within that margin. Signs are counted likewise. A percentage is null where the mean size is within the margin. Agreement between methods doesn't show that they're right.", "quantities": [{"quantity": "O 1s binding energy from the clean face's vacuum level, in eV", "methods_and_checks": ["Plane-wave PAW DFT in VASP 6.6.1, as the difference of total energies with and without a core hole, corrected on a surface for the hole's periodic images. Each functional takes the same structure, which r²SCAN+rVV10 in our DFT code relaxed, mostly from a learned potential's proposal. Each element's binding energies are tied to one measured line, so the functionals' agreement on their size shows little, and it's their changes between members that test them. The runs have a frozen core, and on our test molecules r²SCAN's 2p shifts of Al, Si, P and S were on average 6 to 7% larger than all-electron PySCF's, by up to 0.6 eV, and some metals' were off by as large a share or more. A small shift whose initial- and final-state parts nearly cancel can be off by a larger one. A member with unlike atoms of an element gives the sort that its note names. Unless the quantity names an element, that atom can be of another element from one member to the next, as the one that binds comes first. Outside metals each face has its own zero, its vacuum level, so a change of binding energy between faces includes that of their potentials, and spectra wouldn't show it as it stands. Members can differ in their site and coverage, and their own records have the known errors."], "members": [{"member": "amorphous SiO₂ with 4.1 Si–CH₃ per nm²", "note": "1s of O in C5H2F6O2, bonded to C, and to Si of the surface; its sort is unchecked against measurements", "r²SCAN": 537.77, "HSE06": 537.76, "PBEsol": 537.78}, {"member": "dried amorphous SiO₂, with strained, exposed Si and 1.4 free OH per nm²", "note": "1s of O in C5HF6O2, bonded to C, and to Si of the surface; its sort is unchecked against measurements", "r²SCAN": 539.43, "HSE06": 539.4, "PBEsol": 539.4}], "agreement": {"margin": 0.1, "all methods": {"on_each_member's_sign": {"agree": 2, "disagree": 0}, "on_each_pair's_order": {"agree": 1, "disagree": 0}}, "HSE06 against r²SCAN": {"on_each_member's_sign": {"agree": 2, "disagree": 0}, "on_each_pair's_order": {"agree": 1, "disagree": 0}, "mean_difference": -0.02, "mean_absolute_difference_as_percent_of_the_mean_size": 0.0, "mean_absolute_difference_in_changes_between_members_as_percent_of_their_mean_size": 1.2}, "PBEsol against r²SCAN": {"on_each_member's_sign": {"agree": 2, "disagree": 0}, "on_each_pair's_order": {"agree": 1, "disagree": 0}, "mean_difference": -0.01, "mean_absolute_difference_as_percent_of_the_mean_size": 0.0, "mean_absolute_difference_in_changes_between_members_as_percent_of_their_mean_size": 2.4}}}, {"quantity": "shift from free Hhfac's O bonded to C, in eV", "methods_and_checks": ["Plane-wave PAW DFT in VASP 6.6.1, as the difference of total energies with and without a core hole, corrected on a surface for the hole's periodic images. Each functional takes the same structure, which r²SCAN+rVV10 in our DFT code relaxed, mostly from a learned potential's proposal. Each element's binding energies are tied to one measured line, so the functionals' agreement on their size shows little, and it's their changes between members that test them. The runs have a frozen core, and on our test molecules r²SCAN's 2p shifts of Al, Si, P and S were on average 6 to 7% larger than all-electron PySCF's, by up to 0.6 eV, and some metals' were off by as large a share or more. A small shift whose initial- and final-state parts nearly cancel can be off by a larger one. A member with unlike atoms of an element gives the sort that its note names. Unless the quantity names an element, that atom can be of another element from one member to the next, as the one that binds comes first. Outside metals each face has its own zero, its vacuum level, so a change of binding energy between faces includes that of their potentials, and spectra wouldn't show it as it stands. Members can differ in their site and coverage, and their own records have the known errors."], "members": [{"member": "amorphous SiO₂ with 4.1 Si–CH₃ per nm²", "note": "1s of O in C5H2F6O2, bonded to C, and to Si of the surface; counted from free Hhfac's O bonded to C; its sort is unchecked against measurements", "HSE06": -1.15, "PBEsol": -1.17}, {"member": "dried amorphous SiO₂, with strained, exposed Si and 1.4 free OH per nm²", "note": "1s of O in C5HF6O2, bonded to C, and to Si of the surface; counted from free Hhfac's O bonded to C; its sort is unchecked against measurements", "HSE06": 0.48, "PBEsol": 0.46}]}, {"quantity": "C 1s binding energy from the clean face's vacuum level, in eV", "methods_and_checks": ["Plane-wave PAW DFT in VASP 6.6.1, as the difference of total energies with and without a core hole, corrected on a surface for the hole's periodic images. Each functional takes the same structure, which r²SCAN+rVV10 in our DFT code relaxed, mostly from a learned potential's proposal. Each element's binding energies are tied to one measured line, so the functionals' agreement on their size shows little, and it's their changes between members that test them. The runs have a frozen core, and on our test molecules r²SCAN's 2p shifts of Al, Si, P and S were on average 6 to 7% larger than all-electron PySCF's, by up to 0.6 eV, and some metals' were off by as large a share or more. A small shift whose initial- and final-state parts nearly cancel can be off by a larger one. A member with unlike atoms of an element gives the sort that its note names. Unless the quantity names an element, that atom can be of another element from one member to the next, as the one that binds comes first. Outside metals each face has its own zero, its vacuum level, so a change of binding energy between faces includes that of their potentials, and spectra wouldn't show it as it stands. Members can differ in their site and coverage, and their own records have the known errors."], "members": [{"member": "amorphous SiO₂ with 4.1 Si–CH₃ per nm²", "note": "1s of C in C5H2F6O2, bonded to O and 2 C, and to C of the surface; its sort is unchecked against measurements", "r²SCAN": 292.93, "HSE06": 293.08, "PBEsol": 292.87}, {"member": "dried amorphous SiO₂, with strained, exposed Si and 1.4 free OH per nm²", "note": "1s of C in C5HF6O2, bonded to 3 F and C; the mean of 1 at 298.00 and 1 at 298.45 in r²SCAN; its sort is unchecked against measurements", "r²SCAN": 298.22, "HSE06": 298.5, "PBEsol": 297.98}]}, {"quantity": "shift from free Hhfac's C bonded to O and 2 C, in eV", "methods_and_checks": ["Plane-wave PAW DFT in VASP 6.6.1, as the difference of total energies with and without a core hole, corrected on a surface for the hole's periodic images. Each functional takes the same structure, which r²SCAN+rVV10 in our DFT code relaxed, mostly from a learned potential's proposal. Each element's binding energies are tied to one measured line, so the functionals' agreement on their size shows little, and it's their changes between members that test them. The runs have a frozen core, and on our test molecules r²SCAN's 2p shifts of Al, Si, P and S were on average 6 to 7% larger than all-electron PySCF's, by up to 0.6 eV, and some metals' were off by as large a share or more. A small shift whose initial- and final-state parts nearly cancel can be off by a larger one. A member with unlike atoms of an element gives the sort that its note names. Unless the quantity names an element, that atom can be of another element from one member to the next, as the one that binds comes first. Outside metals each face has its own zero, its vacuum level, so a change of binding energy between faces includes that of their potentials, and spectra wouldn't show it as it stands. Members can differ in their site and coverage, and their own records have the known errors."], "members": [{"member": "amorphous SiO₂ with 4.1 Si–CH₃ per nm²", "note": "1s of C in C5H2F6O2, bonded to O and 2 C, and to C of the surface; counted from free Hhfac's C bonded to O and 2 C (the one at 294.47 eV in r²SCAN, 1.23, 1.43 and 1.54 Å from its heavy neighbours); its sort is unchecked against measurements", "r²SCAN": -1.53, "HSE06": -1.65, "PBEsol": -1.49}, {"member": "dried amorphous SiO₂, with strained, exposed Si and 1.4 free OH per nm²", "note": "1s of C in C5HF6O2, bonded to O and 2 C; counted from free Hhfac's C bonded to O and 2 C (the mean of 2 such atoms, at 294.40 eV in r²SCAN, which lie from 294.33 to 294.47); its sort is unchecked against measurements", "r²SCAN": -0.61, "PBEsol": -0.66}]}, {"quantity": "F 1s binding energy from the clean face's vacuum level, in eV", "methods_and_checks": ["Plane-wave PAW DFT in VASP 6.6.1, as the difference of total energies with and without a core hole, corrected on a surface for the hole's periodic images. Each functional takes the same structure, which r²SCAN+rVV10 in our DFT code relaxed, mostly from a learned potential's proposal. Each element's binding energies are tied to one measured line, so the functionals' agreement on their size shows little, and it's their changes between members that test them. The runs have a frozen core, and on our test molecules r²SCAN's 2p shifts of Al, Si, P and S were on average 6 to 7% larger than all-electron PySCF's, by up to 0.6 eV, and some metals' were off by as large a share or more. A small shift whose initial- and final-state parts nearly cancel can be off by a larger one. A member with unlike atoms of an element gives the sort that its note names. Unless the quantity names an element, that atom can be of another element from one member to the next, as the one that binds comes first. Outside metals each face has its own zero, its vacuum level, so a change of binding energy between faces includes that of their potentials, and spectra wouldn't show it as it stands. Members can differ in their site and coverage, and their own records have the known errors."], "members": [{"member": "amorphous SiO₂ with 4.1 Si–CH₃ per nm²", "note": "1s of F in C5H2F6O2, bonded to C; its sort is unchecked against measurements", "r²SCAN": 693.14, "HSE06": 693.17, "PBEsol": 693.06}, {"member": "dried amorphous SiO₂, with strained, exposed Si and 1.4 free OH per nm²", "note": "1s of F in C5HF6O2, bonded to C; its sort is unchecked against measurements", "r²SCAN": 693.8, "HSE06": 693.88, "PBEsol": 693.72}], "agreement": {"margin": 0.1, "all methods": {"on_each_member's_sign": {"agree": 2, "disagree": 0}, "on_each_pair's_order": {"agree": 1, "disagree": 0}}, "HSE06 against r²SCAN": {"on_each_member's_sign": {"agree": 2, "disagree": 0}, "on_each_pair's_order": {"agree": 1, "disagree": 0}, "mean_difference": 0.055, "mean_absolute_difference_as_percent_of_the_mean_size": 0.0, "mean_absolute_difference_in_changes_between_members_as_percent_of_their_mean_size": 7.6}, "PBEsol against r²SCAN": {"on_each_member's_sign": {"agree": 2, "disagree": 0}, "on_each_pair's_order": {"agree": 1, "disagree": 0}, "mean_difference": -0.08, "mean_absolute_difference_as_percent_of_the_mean_size": 0.0, "mean_absolute_difference_in_changes_between_members_as_percent_of_their_mean_size": 0.0}}}, {"quantity": "shift from free Hhfac's F bonded to C, in eV", "methods_and_checks": ["Plane-wave PAW DFT in VASP 6.6.1, as the difference of total energies with and without a core hole, corrected on a surface for the hole's periodic images. Each functional takes the same structure, which r²SCAN+rVV10 in our DFT code relaxed, mostly from a learned potential's proposal. Each element's binding energies are tied to one measured line, so the functionals' agreement on their size shows little, and it's their changes between members that test them. The runs have a frozen core, and on our test molecules r²SCAN's 2p shifts of Al, Si, P and S were on average 6 to 7% larger than all-electron PySCF's, by up to 0.6 eV, and some metals' were off by as large a share or more. A small shift whose initial- and final-state parts nearly cancel can be off by a larger one. A member with unlike atoms of an element gives the sort that its note names. Unless the quantity names an element, that atom can be of another element from one member to the next, as the one that binds comes first. Outside metals each face has its own zero, its vacuum level, so a change of binding energy between faces includes that of their potentials, and spectra wouldn't show it as it stands. Members can differ in their site and coverage, and their own records have the known errors."], "members": [{"member": "amorphous SiO₂ with 4.1 Si–CH₃ per nm²", "note": "1s of F in C5H2F6O2, bonded to C; counted from free Hhfac's F bonded to C (the mean of 6 such atoms, at 694.49 eV in r²SCAN, which lie from 694.41 to 694.63); its sort is unchecked against measurements", "r²SCAN": -1.35, "HSE06": -1.36, "PBEsol": -1.39}, {"member": "dried amorphous SiO₂, with strained, exposed Si and 1.4 free OH per nm²", "note": "1s of F in C5HF6O2, bonded to C; counted from free Hhfac's F bonded to C (the mean of 6 such atoms, at 694.49 eV in r²SCAN, which lie from 694.41 to 694.63); its sort is unchecked against measurements", "r²SCAN": -0.69, "HSE06": -0.65, "PBEsol": -0.72}], "agreement": {"margin": 0.1, "all methods": {"on_each_member's_sign": {"agree": 2, "disagree": 0}, "on_each_pair's_order": {"agree": 1, "disagree": 0}}, "HSE06 against r²SCAN": {"on_each_member's_sign": {"agree": 2, "disagree": 0}, "on_each_pair's_order": {"agree": 1, "disagree": 0}, "mean_difference": 0.015, "mean_absolute_difference_as_percent_of_the_mean_size": 2.5, "mean_absolute_difference_in_changes_between_members_as_percent_of_their_mean_size": 7.6}, "PBEsol against r²SCAN": {"on_each_member's_sign": {"agree": 2, "disagree": 0}, "on_each_pair's_order": {"agree": 1, "disagree": 0}, "mean_difference": -0.035, "mean_absolute_difference_as_percent_of_the_mean_size": 3.4, "mean_absolute_difference_in_changes_between_members_as_percent_of_their_mean_size": 1.5}}}, {"quantity": "shift from free Hhfac's C bonded to 3 F and C, in eV", "methods_and_checks": ["Plane-wave PAW DFT in VASP 6.6.1, as the difference of total energies with and without a core hole, corrected on a surface for the hole's periodic images. Each functional takes the same structure, which r²SCAN+rVV10 in our DFT code relaxed, mostly from a learned potential's proposal. Each element's binding energies are tied to one measured line, so the functionals' agreement on their size shows little, and it's their changes between members that test them. The runs have a frozen core, and on our test molecules r²SCAN's 2p shifts of Al, Si, P and S were on average 6 to 7% larger than all-electron PySCF's, by up to 0.6 eV, and some metals' were off by as large a share or more. A small shift whose initial- and final-state parts nearly cancel can be off by a larger one. A member with unlike atoms of an element gives the sort that its note names. Unless the quantity names an element, that atom can be of another element from one member to the next, as the one that binds comes first. Outside metals each face has its own zero, its vacuum level, so a change of binding energy between faces includes that of their potentials, and spectra wouldn't show it as it stands. Members can differ in their site and coverage, and their own records have the known errors."], "members": [{"member": "amorphous SiO₂ with 4.1 Si–CH₃ per nm²", "note": "1s of C in C5H2F6O2, bonded to 3 F and C; counted from free Hhfac's C bonded to 3 F and C (the one at 299.11 eV in r²SCAN, 1.34, 1.34, 1.34 and 1.52 Å from its heavy neighbours); its sort is unchecked against measurements. Of its like atoms that share a line, only the one with the hole gives the shift. They differ in the gas, so a step to another member can include a change of atom.", "r²SCAN": -1.71, "HSE06": -1.71, "PBEsol": -1.76}, {"member": "dried amorphous SiO₂, with strained, exposed Si and 1.4 free OH per nm²", "note": "1s of C in C5HF6O2, bonded to 3 F and C; the mean of 1 at -0.94 and 1 at -0.48 in r²SCAN; counted from free Hhfac's C bonded to 3 F and C (the mean of 2 such atoms, at 298.93 eV in r²SCAN, which lie from 298.76 to 299.11); its sort is unchecked against measurements", "r²SCAN": -0.71, "HSE06": -0.7, "PBEsol": -0.74}], "agreement": {"margin": 0.1, "all methods": {"on_each_member's_sign": {"agree": 2, "disagree": 0}, "on_each_pair's_order": {"agree": 1, "disagree": 0}}, "HSE06 against r²SCAN": {"on_each_member's_sign": {"agree": 2, "disagree": 0}, "on_each_pair's_order": {"agree": 1, "disagree": 0}, "mean_difference": 0.005, "mean_absolute_difference_as_percent_of_the_mean_size": 0.4, "mean_absolute_difference_in_changes_between_members_as_percent_of_their_mean_size": 1.0}, "PBEsol against r²SCAN": {"on_each_member's_sign": {"agree": 2, "disagree": 0}, "on_each_pair's_order": {"agree": 1, "disagree": 0}, "mean_difference": -0.04, "mean_absolute_difference_as_percent_of_the_mean_size": 3.3, "mean_absolute_difference_in_changes_between_members_as_percent_of_their_mean_size": 2.0}}}, {"quantity": "shift from free Hhfac's C bonded to H and 2 C, in eV", "methods_and_checks": ["Plane-wave PAW DFT in VASP 6.6.1, as the difference of total energies with and without a core hole, corrected on a surface for the hole's periodic images. Each functional takes the same structure, which r²SCAN+rVV10 in our DFT code relaxed, mostly from a learned potential's proposal. Each element's binding energies are tied to one measured line, so the functionals' agreement on their size shows little, and it's their changes between members that test them. The runs have a frozen core, and on our test molecules r²SCAN's 2p shifts of Al, Si, P and S were on average 6 to 7% larger than all-electron PySCF's, by up to 0.6 eV, and some metals' were off by as large a share or more. A small shift whose initial- and final-state parts nearly cancel can be off by a larger one. A member with unlike atoms of an element gives the sort that its note names. Unless the quantity names an element, that atom can be of another element from one member to the next, as the one that binds comes first. Outside metals each face has its own zero, its vacuum level, so a change of binding energy between faces includes that of their potentials, and spectra wouldn't show it as it stands. Members can differ in their site and coverage, and their own records have the known errors."], "members": [{"member": "amorphous SiO₂ with 4.1 Si–CH₃ per nm²", "note": "1s of C in C5H2F6O2, bonded to H and 2 C; counted from free Hhfac's C bonded to H and 2 C; its sort is unchecked against measurements", "r²SCAN": -1.9, "HSE06": -1.85, "PBEsol": -1.93}, {"member": "dried amorphous SiO₂, with strained, exposed Si and 1.4 free OH per nm²", "note": "1s of C in C5HF6O2, bonded to H and 2 C; counted from free Hhfac's C bonded to H and 2 C; its sort is unchecked against measurements", "r²SCAN": -0.57, "HSE06": -0.53, "PBEsol": -0.61}], "agreement": {"margin": 0.1, "all methods": {"on_each_member's_sign": {"agree": 2, "disagree": 0}, "on_each_pair's_order": {"agree": 1, "disagree": 0}}, "HSE06 against r²SCAN": {"on_each_member's_sign": {"agree": 2, "disagree": 0}, "on_each_pair's_order": {"agree": 1, "disagree": 0}, "mean_difference": 0.045, "mean_absolute_difference_as_percent_of_the_mean_size": 3.6, "mean_absolute_difference_in_changes_between_members_as_percent_of_their_mean_size": 0.8}, "PBEsol against r²SCAN": {"on_each_member's_sign": {"agree": 2, "disagree": 0}, "on_each_pair's_order": {"agree": 1, "disagree": 0}, "mean_difference": -0.035, "mean_absolute_difference_as_percent_of_the_mean_size": 2.8, "mean_absolute_difference_in_changes_between_members_as_percent_of_their_mean_size": 0.8}}}, {"quantity": "shift from the substrate's own line, of a surface atom that the species has changed, in eV", "methods_and_checks": ["Plane-wave PAW DFT in VASP 6.6.1, as the difference of total energies with and without a core hole, corrected on a surface for the hole's periodic images. Each functional takes the same structure, which r²SCAN+rVV10 in our DFT code relaxed, mostly from a learned potential's proposal. Each element's binding energies are tied to one measured line, so the functionals' agreement on their size shows little, and it's their changes between members that test them. The runs have a frozen core, and on our test molecules r²SCAN's 2p shifts of Al, Si, P and S were on average 6 to 7% larger than all-electron PySCF's, by up to 0.6 eV, and some metals' were off by as large a share or more. A small shift whose initial- and final-state parts nearly cancel can be off by a larger one. A member with unlike atoms of an element gives the sort that its note names. Unless the quantity names an element, that atom can be of another element from one member to the next, as the one that binds comes first. Outside metals each face has its own zero, its vacuum level, so a change of binding energy between faces includes that of their potentials, and spectra wouldn't show it as it stands. Members can differ in their site and coverage, and their own records have the known errors."], "members": [{"member": "amorphous SiO₂ with 4.1 Si–CH₃ per nm²", "note": "2p3/2 of surface Si bonded to 2 O and C, and to O of the species; its sort is unchecked against measurements", "r²SCAN": -0.59, "HSE06": -0.57, "PBEsol": -0.54}, {"member": "dried amorphous SiO₂, with strained, exposed Si and 1.4 free OH per nm²", "note": "2p3/2 of surface Si bonded to 3 O, and to O of the species; its sort is unchecked against measurements", "r²SCAN": 0.43, "HSE06": 0.44, "PBEsol": 0.41}], "agreement": {"margin": 0.1, "all methods": {"on_each_member's_sign": {"agree": 2, "disagree": 0}, "on_each_pair's_order": {"agree": 1, "disagree": 0}}, "HSE06 against r²SCAN": {"on_each_member's_sign": {"agree": 2, "disagree": 0}, "on_each_pair's_order": {"agree": 1, "disagree": 0}, "mean_difference": 0.015, "mean_absolute_difference_as_percent_of_the_mean_size": 2.9, "mean_absolute_difference_in_changes_between_members_as_percent_of_their_mean_size": 1.0}, "PBEsol against r²SCAN": {"on_each_member's_sign": {"agree": 2, "disagree": 0}, "on_each_pair's_order": {"agree": 1, "disagree": 0}, "mean_difference": 0.015, "mean_absolute_difference_as_percent_of_the_mean_size": 6.9, "mean_absolute_difference_in_changes_between_members_as_percent_of_their_mean_size": 6.9}}}]}